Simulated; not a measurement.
{"material": "amorphous Ge₀.₇B₀.₃O₁.₈₅ on Si", "family": "amorphous insulators on silicon, germanium and other cubic channels", "design": {"channel": "Si", "host": "Ge", "guest": "B", "share": 0.3, "nitrogen": 0}, "what": "one cell of amorphous Ge₀.₇B₀.₃O₁.₈₅", "formula": "B12Ge28O74", "method": "Quenched from the melt with the learned potential PET-MAD, which also gave the vibrations, and relaxed with its cell in r²SCAN (our DFT code). The gap with vibrations is from one snapshot, so its difference from the gap at rest is noisy. A gap is at Γ. It passes over one filled level for every 20 anions, and up to as many empty ones that are spread over fewer than ten atoms. The optical permittivity is from r²SCAN in VASP.", "check_against_measurements": {"summary": "This method failed its check, against internal photoemission from one group on 12 channels and photoemission from seven groups on silicon. Between channels, a change in the insulator's conduction edge over the channel's valence edge was 0.68 eV off (root mean square), where 0.5 was allowed and predicting no change gives 0.70. A change of insulator was 0.69 eV off for electrons, against 0.64, and 0.87 for holes, against 0.92. Without silica, both were about twice as far off as predicting no change. Against internal photoemission, the conduction edges of insulators other than silica lay 0.5 eV too low on silicon, on average, and 0.5 eV too high on germanium. Barriers for holes were 0.7 eV too high on average, and Al₂O₃'s and HfO₂'s on silicon 0.9 to 2.3 eV too high. Nine of the alloy channels weren't compared, SiGe among them. The channel's gap, which the barrier for electrons subtracts, is unchecked, as are the density, the permittivity and the bonds.", "properties": {}}, "caveats": ["By our own rule, a cell is partly crystallised if its cations' strongest Bragg peak is over half a perfect crystal's. Glassy ones have 0.15 to 0.4 of it, and some lie between.", "The hybrid's gaps of these glasses can miss those of real films by about 2 eV either way. Silica's is 9.9 eV against a measured 8.9 (Afanas'ev and Stesmans, 2000)."], "quench_ps": 13.8, "partly_crystallised": false, "density_g_cm3": 3.0, "optical_permittivity_zz": 2.313, "gap_ev": {"r2scan": 4.046, "hse06": 5.265, "dielectric_dependent_pbe0": 7.97, "dielectric_dependent_pbe0_with_vibrations": 7.613}, "cations": {"B": {"anions_around": 3.0, "median_bond_angstrom": 1.369}, "Ge": {"anions_around": 4.036, "median_bond_angstrom": 1.751}}, "largest_force_left_ev_angstrom": 0.047, "structure_from_learned_potential": {"lattice_angstrom": [[12.242, 0.0, 0.0], [0.0, 12.242, 0.0], [0.0, 0.0, 12.242]], "sites_fractional": [["O", 0.2922, 0.7847, 0.6654], ["O", 0.5336, 0.114, 0.777], ["O", 0.47, 0.3396, 0.2549], ["Ge", 0.0222, 0.2323, 0.2841], ["O", 0.6258, 0.7004, 0.053], ["Ge", 0.9462, 0.5404, 0.3227], ["Ge", 0.9374, 0.7776, 0.3117], ["O", 0.0371, 0.4008, 0.0261], ["Ge", 0.6198, 0.0054, 0.8118], ["O", 0.7078, 0.9071, 0.0845], ["O", 0.1431, 0.8752, 0.0889], ["O", 0.0102, 0.2688, 0.651], ["O", 0.26, 0.4014, 0.3878], ["O", 0.11, 0.3932, 0.8042], ["O", 0.5776, 0.2893, 0.0384], ["Ge", 0.5729, 0.9511, 0.0799], ["B", 0.2541, 0.3769, 0.4958], ["Ge", 0.9415, 0.2332, 0.5319], ["O", 0.9253, 0.093, 0.5368], ["Ge", 0.9995, 0.3606, 0.8926], ["O", 0.9725, 0.6565, 0.2429], ["B", 0.5417, 0.1966, 0.7016], ["B", 0.1603, 0.7645, 0.0785], ["Ge", 0.7129, 0.8928, 0.6156], ["O", 0.8555, 0.7173, 0.045], ["O", 0.7415, 0.8311, 0.8772], ["O", 0.3435, 0.1215, 0.8988], ["O", 0.6412, 0.2207, 0.6563], ["Ge", 0.0993, 0.6651, 0.4531], ["O", 0.8059, 0.7426, 0.3553], ["O", 0.8352, 0.874, 0.6882], ["O", 0.785, 0.0852, 0.2453], ["B", 0.377, 0.5083, 0.9687], ["O", 0.8892, 0.4392, 0.8458], ["O", 0.4226, 0.6406, 0.1647], ["O", 0.5276, 0.9713, 0.9352], ["Ge", 0.8997, 0.0101, 0.2857], ["O", 0.7499, 0.0375, 0.8497], ["B", 0.8446, 0.0247, 0.5042], ["O", 0.2215, 0.464, 0.1645], ["O", 0.8217, 0.4805, 0.2926], ["B", 0.2108, 0.951, 0.0461], ["O", 0.0415, 0.7907, 0.4124], ["O", 0.1847, 0.0587, 0.0551], ["O", 0.1903, 0.6161, 0.3519], ["Ge", 0.6672, 0.3997, 0.006], ["Ge", 0.6762, 0.5079, 0.7602], ["B", 0.3321, 0.6545, 0.0981], ["B", 0.8803, 0.5505, 0.8378], ["O", 0.1707, 0.6672, 0.5744], ["O", 0.7991, 0.3958, 0.0611], ["O", 0.3682, 0.9239, 0.7703], ["Ge", 0.1362, 0.3318, 0.6791], ["O", 0.9831, 0.5769, 0.4578], ["Ge", 0.5815, 0.2929, 0.3355], ["Ge", 0.3809, 0.9859, 0.8961], ["O", 0.328, 0.5921, 0.6632], ["O", 0.9521, 0.2251, 0.8874], ["O", 0.5693, 0.0705, 0.1553], ["O", 0.602, 0.9122, 0.705], ["O", 0.9299, 0.887, 0.2206], ["O", 0.9487, 0.0451, 0.8056], ["O", 0.7441, 0.0191, 0.5523], ["O", 0.5924, 0.7137, 0.2986], ["Ge", 0.6873, 0.3239, 0.568], ["B", 0.0023, 0.1307, 0.8476], ["O", 0.5965, 0.3578, 0.4613], ["O", 0.225, 0.284, 0.0002], ["O", 0.1168, 0.1294, 0.8478], ["O", 0.1383, 0.26, 0.2076], ["O", 0.9633, 0.8572, 0.8903], ["Ge", 0.4288, 0.6025, 0.767], ["O", 0.3039, 0.9139, 0.9917], ["B", 0.3483, 0.2737, 0.6386], ["O", 0.5957, 0.4862, 0.1011], ["Ge", 0.1833, 0.4829, 0.301], ["O", 0.5834, 0.1521, 0.3651], ["O", 0.3396, 0.3166, 0.5354], ["Ge", 0.1512, 0.3547, 0.0999], ["O", 0.6349, 0.9292, 0.329], ["O", 0.1685, 0.4094, 0.5617], ["O", 0.4506, 0.2532, 0.6751], ["O", 0.3877, 0.423, 0.0399], ["O", 0.0156, 0.0891, 0.2826], ["Ge", 0.9665, 0.7302, 0.9534], ["O", 0.783, 0.5938, 0.8009], ["O", 0.6896, 0.3048, 0.2445], ["Ge", 0.538, 0.7234, 0.1661], ["O", 0.8645, 0.9574, 0.4157], ["Ge", 0.4968, 0.3802, 0.1197], ["O", 0.4086, 0.4973, 0.8615], ["O", 0.2507, 0.7224, 0.1289], ["O", 0.4177, 0.7399, 0.8102], ["O", 0.0448, 0.443, 0.2875], ["O", 0.6634, 0.7988, 0.5187], ["Ge", 0.8548, 0.9305, 0.8228], ["Ge", 0.6779, 0.8012, 0.3754], ["Ge", 0.6477, 0.0604, 0.2769], ["B", 0.3607, 0.814, 0.7486], ["O", 0.8118, 0.2883, 0.5068], ["B", 0.2646, 0.6806, 0.6328], ["O", 0.2573, 0.2558, 0.7014], ["O", 0.3288, 0.6044, 0.9983], ["O", 0.9645, 0.6174, 0.8652], ["O", 0.6496, 0.4167, 0.8667], ["O", 0.7167, 0.4409, 0.6421], ["O", 0.0267, 0.2684, 0.4226], ["Ge", 0.7349, 0.7842, 0.0098], ["Ge", 0.8078, 0.3691, 0.2028], ["O", 0.5622, 0.5849, 0.7218], ["O", 0.0887, 0.7017, 0.0224], ["Ge", 0.2128, 0.1526, 0.9501], ["O", 0.4847, 0.8556, 0.136], ["O", 0.9111, 0.2744, 0.2078]]}, "structure_after_r2scan": {"lattice_angstrom": [[12.308, -0.071, -0.484], [-0.071, 12.657, 0.023], [-0.484, 0.023, 11.914]], "sites_fractional": [["O", 0.2883, 0.7825, 0.6594], ["O", 0.5479, 0.1313, 0.7827], ["O", 0.4726, 0.3301, 0.2364], ["Ge", 0.019, 0.2199, 0.2812], ["O", 0.6212, 0.7007, 0.0477], ["Ge", 0.9378, 0.5282, 0.3148], ["Ge", 0.9251, 0.7669, 0.3123], ["O", 0.0408, 0.376, 0.0252], ["Ge", 0.6225, 0.0179, 0.8127], ["O", 0.7098, 0.898, 0.0901], ["O", 0.1527, 0.8765, 0.0856], ["O", 0.0292, 0.2589, 0.651], ["O", 0.2571, 0.408, 0.396], ["O", 0.1116, 0.3932, 0.8105], ["O", 0.5536, 0.29, 0.0101], ["Ge", 0.5787, 0.9479, 0.0764], ["B", 0.2551, 0.3841, 0.5064], ["Ge", 0.9425, 0.2378, 0.5315], ["O", 0.9224, 0.1029, 0.5322], ["Ge", 0.9978, 0.3539, 0.8835], ["O", 0.9462, 0.6481, 0.242], ["B", 0.5546, 0.2162, 0.7115], ["B", 0.1632, 0.7689, 0.0868], ["Ge", 0.7101, 0.908, 0.6152], ["O", 0.8472, 0.7137, 0.0506], ["O", 0.737, 0.8328, 0.8751], ["O", 0.3425, 0.1167, 0.894], ["O", 0.6483, 0.2344, 0.6587], ["Ge", 0.0911, 0.6519, 0.4555], ["O", 0.7969, 0.7461, 0.3596], ["O", 0.8331, 0.8898, 0.6953], ["O", 0.7924, 0.0789, 0.2619], ["B", 0.3701, 0.522, 0.9657], ["O", 0.8924, 0.4388, 0.8359], ["O", 0.4279, 0.6392, 0.1444], ["O", 0.5285, 0.9752, 0.9277], ["Ge", 0.9059, 0.9992, 0.2987], ["O", 0.7542, 0.0352, 0.8674], ["B", 0.847, 0.0267, 0.5065], ["O", 0.2216, 0.4539, 0.1702], ["O", 0.8185, 0.4577, 0.2806], ["B", 0.2188, 0.948, 0.0405], ["O", 0.0343, 0.7744, 0.4174], ["O", 0.1994, 0.0523, 0.0563], ["O", 0.1794, 0.6125, 0.3532], ["Ge", 0.6536, 0.3897, 0.9878], ["Ge", 0.6745, 0.513, 0.7521], ["B", 0.3277, 0.6573, 0.0874], ["B", 0.8819, 0.5462, 0.8452], ["O", 0.162, 0.6549, 0.5852], ["O", 0.7878, 0.3748, 0.0444], ["O", 0.3659, 0.9269, 0.7582], ["Ge", 0.147, 0.3337, 0.688], ["O", 0.9797, 0.5611, 0.4559], ["Ge", 0.5864, 0.2832, 0.3208], ["Ge", 0.3788, 0.9856, 0.8889], ["O", 0.332, 0.598, 0.667], ["O", 0.9401, 0.2263, 0.8666], ["O", 0.5794, 0.0668, 0.146], ["O", 0.6001, 0.9365, 0.6953], ["O", 0.9267, 0.8809, 0.2283], ["O", 0.9567, 0.0374, 0.8358], ["O", 0.7449, 0.0252, 0.5439], ["O", 0.5836, 0.7213, 0.2981], ["Ge", 0.6912, 0.3321, 0.5666], ["B", 0.9987, 0.1344, 0.8537], ["O", 0.6022, 0.3526, 0.4462], ["O", 0.2448, 0.2696, 0.025], ["O", 0.1131, 0.1505, 0.8554], ["O", 0.1375, 0.2528, 0.2191], ["O", 0.9589, 0.8476, 0.9026], ["Ge", 0.4409, 0.6193, 0.7696], ["O", 0.3009, 0.9114, 0.9768], ["B", 0.3607, 0.2933, 0.6592], ["O", 0.5953, 0.474, 0.0869], ["Ge", 0.1762, 0.4829, 0.3015], ["O", 0.5875, 0.1487, 0.3603], ["O", 0.3444, 0.3309, 0.5516], ["Ge", 0.1585, 0.3404, 0.1072], ["O", 0.6338, 0.9303, 0.3244], ["O", 0.1699, 0.4108, 0.5684], ["O", 0.466, 0.279, 0.6981], ["O", 0.374, 0.4365, 0.0355], ["O", 0.0183, 0.0811, 0.2901], ["Ge", 0.959, 0.725, 0.9681], ["O", 0.7829, 0.5902, 0.8102], ["O", 0.691, 0.283, 0.2307], ["Ge", 0.5357, 0.728, 0.1563], ["O", 0.8751, 0.95, 0.4318], ["Ge", 0.489, 0.378, 0.1004], ["O", 0.429, 0.5237, 0.8734], ["O", 0.2607, 0.7283, 0.1288], ["O", 0.4308, 0.754, 0.8066], ["O", 0.0389, 0.4443, 0.2736], ["O", 0.6612, 0.8085, 0.5222], ["Ge", 0.8542, 0.9307, 0.8385], ["Ge", 0.6738, 0.8065, 0.3767], ["Ge", 0.6541, 0.0592, 0.2795], ["B", 0.363, 0.8191, 0.7413], ["O", 0.8178, 0.3015, 0.5195], ["B", 0.2621, 0.6785, 0.6355], ["O", 0.2746, 0.2746, 0.7237], ["O", 0.3039, 0.6054, 0.9877], ["O", 0.9648, 0.6097, 0.8871], ["O", 0.644, 0.4118, 0.8445], ["O", 0.7055, 0.4566, 0.6266], ["O", 0.0144, 0.2724, 0.4163], ["Ge", 0.7294, 0.7819, 0.0083], ["Ge", 0.8059, 0.3483, 0.1896], ["O", 0.567, 0.5994, 0.7196], ["O", 0.0792, 0.7045, 0.053], ["Ge", 0.222, 0.15, 0.9564], ["O", 0.4853, 0.8559, 0.1202], ["O", 0.9097, 0.2583, 0.191]]}, "run_times": ["r²SCAN and HSE06 on the channel's crystal in our DFT code (8 atoms): 26 s on 16 vCPUs (Intel Xeon).", "melt, quench and vibrations of the glass with PET-MAD, 6 runs (114 atoms): 2,451 to 2,650 s each on 4 vCPUs (AMD EPYC).", "r²SCAN relaxation of the glass in our DFT code, 6 runs (114 atoms): 265 to 439 s each on 16 vCPUs (AMD EPYC, Intel Xeon).", "levels of the glass in our DFT code, once with HSE06 and twice with dielectric-dependent PBE0, 6 runs (114 atoms): 340 to 924 s each on 16 vCPUs (AMD EPYC, Intel Xeon).", "melt and quench of the insulator on the channel with PET-MAD, 10 runs (235 atoms): 533 to 1,844 s each on 16 vCPUs (AMD EPYC, Intel Xeon).", "r²SCAN relaxation of the stack in our DFT code, 10 runs (235 atoms): 141 to 675 s each on 16 vCPUs (AMD EPYC, Intel Xeon)."]}